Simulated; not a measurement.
{"property": "capture of carriers at a defect's level", "host": "bixbyite In₂O₃", "formula": "In2O3", "space_group": "Ia-3", "defect": "C on a site of O next to F on a site of O", "symbol": "C_O–F_O", "level": "(+1/0)", "method": "Every value is calculated by DFT, and not measured, in our plane-wave PAW DFT code. Each is under its method's name: the screened hybrid HSE06; DD-r²SCAN, which is r²SCAN with a share of 1/ε∞ = 0.232 of unscreened exact exchange; the middle-range hybrid HISS; or plain r²SCAN, whose gap is too narrow. The cell has 160 sites, on r²SCAN's lattice, with one mean-value k-point and smooth cutoffs centred on 510 eV (HSE06 and HISS) and 570 eV (DD-r²SCAN and r²SCAN). Each charge's start came from a search of many sites, shapes and spins in r²SCAN and HSE06, on an earlier build. HSE06 relaxed those starts. To find two states that a downhill path joins, one charge's structure is then given the other charge and relaxed. Each method relaxed both states at those spins, and followed each along the line through the minima, with closed shells kept unpolarised. Lower electronic states were searched for at both minima's structures, and not at the other points. The points take a looser SCF tolerance than the default, which moved a test's energy by under 0.2 meV. Where the carrier leaves its orbital on the defect, the difference of the two curves is extended as a straight line. Levels have Kumagai and Oba's correction (Phys. Rev. B 89, 195205), and count from that method's own band edges. The ions beyond the cell are added, as a second vibration that a point charge displaces, to the relaxation energies, Huang–Rhys factors, light, barriers and cross-sections. Cross-sections follow Alkauskas, Yan and Van de Walle (Phys. Rev. B 90, 075202), on each method's anharmonic curves. All take HSE06's electron–phonon coupling with the bands within 26 meV of the edge, uncorrected for the cell's charge, and a point charge's Sommerfeld factor at HSE06's harmonic mean mass. That analysis is by our own code. There is no spin–orbit coupling, dispersion term, vibrational entropy or narrowing of the gap by vibrations.", "lab_check": {"result": "This kind missed most of the marks that were set before it was compared with measurements. Only its levels passed. The figures are HSE06's, mostly for Si, Ge and GaN, and no gate oxide or silicon nitride was checked.", "levels": "Passed in HSE06 and DD-r²SCAN, and missed in the other two. 55 of 57 were found, and missed by 0.13 eV on average (10% of the gap), and by up to 0.67. DD-r²SCAN's missed by 0.13, HISS's by 0.18 and r²SCAN's by 0.28. Differences within a host missed by 0.14 eV, which is 90% of their mean size, though those over 0.2 eV had the right sign in 93% of pairs. The only three in oxides (Ga₂O₃ and ZnO) were all about 0.4 eV too shallow (34 to 71% of their depth). HSE06's gaps of GaN and AlN are 8% too narrow, and the other hybrids' 5 to 16% too wide. Oxides' gaps may be further off.", "relaxation_energies": "Missed. 20 were too large by 0.17 eV on average (53% of the measured mean), as an offset and not a factor, and the other hybrids' were larger still. In GaN about 0.07 eV of that comes from how the measured ones are defined. Changes within a host were good to 28%, and those over 0.1 eV had the right sign in 96% of pairs. Ten phonon energies were 37% too low, largely as they leave out the ions beyond the cell.", "light": "Missed. All 16 energies were too low, by 0.45 eV on average (17%; DD-r²SCAN's missed by 12% and HISS's by 11%) and by up to 1.3 in ZnO, though changes over 0.2 eV within a host all had the right sign. Ten widths in GaN were within 11% on average, but their order was unreliable.", "cross_sections": "Missed badly. 30 of 44 got a value. The 16 that release under three times their relaxation energy were off by a median factor of 10, and by up to 10⁵. The other 14 were off by a median factor of about 6,000, and by up to 10¹⁰ or more, nearly all too low, as were all 7 at attractive centres.", "barriers": "Missed. The cross-sections' own had a value for only 11, which missed by 0.02 eV on average, or as much as their size. Of the 16 classical barriers on the curves, 8 were under 0.1 eV, and the rest were 0.12 to 2.3 eV. So a high barrier or a small cross-section here doesn't show that the real capture is slow."}, "known_error": "A random sample, of 69 levels of 25 defects, was repeated in HSE06 in a cell about twice as large, at one k-point. In gaps over 2 eV the levels moved by 0.3% of the gap on average, the relaxation energies by 1.5% of their mean and the barriers by 5% of theirs. In narrower gaps those were 1.3%, 7% and 27%, the last mostly in a few cases. Cross-sections typically moved under twofold, but at worst by over 10⁵ (in Ge). By the later, fuller set of those repeats, about one in nine distances between the minima, and one in seven Huang–Rhys factors, moved by 10% or more. Searching 26 crossings in all coordinates changed their barriers by about 20% of their mean, and lowered 5 by over 0.1 eV. In a small cell, VASP's HSE06 repeated 172 sums of the two relaxation energies to 0.3% of their mean in the wider gaps, and to 0.5% in the narrower. In one more it ended in another electronic state, and was 55% higher. A barrier that rests on an extended curve is rough. Searching 61 defects again, with three times the random moves, found a lower state at 7 of their 183 stable charges (4%).", "definitions": "Q is the mass-weighted distance along the straight line from the higher charge's minimum (x = 0) to the lower's (x = 1). A charge's relaxation energy is its energy at the other's structure above its own minimum. Its phonon energy is from the cell's curvature along Q about that minimum, and its Huang–Rhys factor counts the phonons in its relaxation. A barrier on the curves is the least classical energy at which the two states meet, with the carrier at its band's edge. Tunnelling or a crossing off the line can make a real activation energy far lower, and a repulsive centre's field adds to it. Marcus's is (released − λ)²/4λ, for the mean relaxation energy λ, where the two are within twofold. A capture is inverted if it releases more than the final charge's relaxation energy. Light's energies are vertical ones, between the level and that band's edge. They're given where they lie in the gap and both charges keep the carrier on the defect, and don't show that it glows. A width is at half height, for a Gaussian. It takes one vibration along the line for all those in the cell, and so is narrower than they would give wherever soft and stiff ones both take part. A cross-section is for direct capture by many phonons alone, into one final structure, and is the coefficient over √(3kT/m), with the density-of-states mass. It leaves out capture through excited or hydrogen-like states, other vibrations, Auger capture and light, so a real one can be far larger. The carrier is taken to be in its band, though many oxides trap holes by themselves. A host's atom between the sites, with an empty site beside it, has sometimes just swung aside by about 1 Å, with its bonds whole. A small v is a vacancy.", "notes_with_values_in_HSE06_unless_they_name_another_method": ["In this host HSE06 traps a hole with no defect, about 0.12 eV from its band's edge. So a defect binds one only by as much as its level is deeper than that.", "Some of these results are doubtful; see the notes after them."], "band_gap_eV": {"HSE06": 2.6, "DD-r²SCAN": 3.52, "HISS": 3.55, "r²SCAN": 1.67}, "level_above_valence_band_eV": {"HSE06": 1.37, "DD-r²SCAN": 1.73, "HISS": 1.78, "r²SCAN": 0.7}, "distance_between_the_minima_u½Å": {"HSE06": 3.8, "DD-r²SCAN": 3.63, "HISS": 3.67, "r²SCAN": 3.12}, "longest_move_of_an_atom_Å": {"HSE06": 0.31, "DD-r²SCAN": 0.3, "HISS": 0.31, "r²SCAN": 0.23}, "part_of_each_relaxation_energy_from_ions_beyond_the_cell_eV": 0.22, "states": [{"charge": 1, "net_spin_μB": 0, "structure_in_HSE06": "One C lies on a 4-fold site of O, with 4 In at 2.20 to 2.41 Å and 1 O at 2.33 Å. One F lies on a 4-fold site of O, with 4 In at 2.19 to 2.50 Å and 2 O at 2.73 to 2.84 Å. Those two atoms are 2.98 Å apart.", "relaxation_energy_eV": {"HSE06": 0.82, "DD-r²SCAN": 0.87, "HISS": 0.92, "r²SCAN": 0.64}, "phonon_energy_meV": {"HSE06": 19, "DD-r²SCAN": 21, "HISS": 22, "r²SCAN": 19}, "Huang_Rhys_factor": {"HSE06": 35.0, "DD-r²SCAN": 35.0, "HISS": 35.0, "r²SCAN": 25.0}}, {"charge": 0, "net_spin_μB": 1, "structure_in_HSE06": "One C lies on a 4-fold site of O, with 4 In at 2.11 to 2.33 Å. One F lies 0.35 Å from a 4-fold site of O, with 4 In at 2.16 to 2.58 Å and 1 O at 2.73 Å. Those two atoms are 3.00 Å apart.", "relaxation_energy_eV": {"HSE06": 1.29, "DD-r²SCAN": 1.24, "HISS": 1.26, "r²SCAN": 0.92}, "phonon_energy_meV": {"HSE06": 25, "DD-r²SCAN": 25, "HISS": 26, "r²SCAN": 25}, "Huang_Rhys_factor": {"HSE06": 46.0, "DD-r²SCAN": 43.0, "HISS": 43.0, "r²SCAN": 32.0}}], "electron_capture": {"reaction": "C_O–F_O(+1) + e⁻ → C_O–F_O(0)", "centre": "attractive", "energy_released_eV": {"HSE06": 1.23, "DD-r²SCAN": 1.79, "HISS": 1.77, "r²SCAN": 0.97}, "barrier_rests_on_an_extended_curve_in": "r²SCAN", "barrier_on_the_curves_eV": {"HSE06": 0.0, "DD-r²SCAN": 0.04, "HISS": 0.04, "r²SCAN": 0.0}, "Marcus's_barrier_eV": {"HSE06": 0.01, "DD-r²SCAN": 0.13, "HISS": 0.1, "r²SCAN": 0.01}, "emitted_light_eV": {"DD-r²SCAN": 0.56, "HISS": 0.51}, "absorbed_light_that_frees_the_carrier_eV": {"HSE06": 2.05, "DD-r²SCAN": 2.67, "HISS": 2.69, "r²SCAN": 1.61}, "doubts_on_the_cross_section": "An attractive centre often captures much faster through its hydrogen-like states.", "direct_multiphonon_cross_section_at_300_K_cm²": {"HSE06": 7.6e-15, "DD-r²SCAN": 2.5e-15, "HISS": 3e-15, "r²SCAN": 6.8e-15}, "its_range_among_the_hybrids_in_decades": 0.5, "in_HSE06": {"coupling_eV_per_u½Å": 0.009, "coupling_taken_at": "C_O–F_O(0)", "Sommerfeld_factor_at_300_K": 7.3, "coefficient_at_300_K_cm³_per_s": 1.9e-07, "cross_section_cm²": {"150 K": 1.9e-14, "450 K": 4.3e-15}, "its_activation_energy_near_300_K_eV": -0.04}}, "hole_capture": {"reaction": "C_O–F_O(0) + h⁺ → C_O–F_O(+1)", "centre": "neutral", "energy_released_eV": {"HSE06": 1.37, "DD-r²SCAN": 1.73, "HISS": 1.78, "r²SCAN": 0.7}, "barrier_rests_on_an_extended_curve_in": "DD-r²SCAN", "barrier_on_the_curves_eV": {"r²SCAN": 0.0}, "Marcus's_barrier_eV": {"HSE06": 0.02, "DD-r²SCAN": 0.11, "HISS": 0.11, "r²SCAN": 0.0}, "emitted_light_eV": {"HSE06": 0.55, "DD-r²SCAN": 0.85, "HISS": 0.86, "r²SCAN": 0.06}, "its_width_at_0_K_eV": {"HSE06": 0.35, "DD-r²SCAN": 0.38, "HISS": 0.38}, "absorbed_light_that_frees_the_carrier_eV": {"DD-r²SCAN": 2.96, "HISS": 3.04, "r²SCAN": 1.62}, "doubts_on_the_cross_section": "With the coupling at C_O–F_O(0) instead, HSE06 gives 5.5e-18 cm².", "direct_multiphonon_cross_section_at_300_K_cm²": {"HSE06": 1.2e-16, "DD-r²SCAN": 2.1e-18, "HISS": 2.2e-18, "r²SCAN": 4.3e-15}, "its_range_among_the_hybrids_in_decades": 1.8, "in_HSE06": {"coupling_eV_per_u½Å": 0.0071, "coupling_taken_at": "C_O–F_O(+1)", "Sommerfeld_factor_at_300_K": 1.0, "coefficient_at_300_K_cm³_per_s": 6.4e-10, "cross_section_cm²": {"150 K": 8.3e-17, "450 K": 2e-16}, "its_activation_energy_near_300_K_eV": 0.03}}, "agreement_between_methods": {"the_level_lies": {"in the gap's upper half": "HSE06 and HISS", "in the gap's lower half": "DD-r²SCAN and r²SCAN"}, "the_lower_barrier_on_the_curves_is": {"the electron's": "HSE06, DD-r²SCAN and HISS", "neither, within 0.05 eV or both too high": "r²SCAN"}, "the_electron's_capture_is": {"not inverted": "HSE06", "inverted": "DD-r²SCAN, HISS and r²SCAN"}, "the_hole's_capture_is": {"inverted": "HSE06, DD-r²SCAN, HISS and r²SCAN"}, "range_of_λ_among_the_hybrids_as_percent_of_its_mean": 3}, "atoms_in_HSE06": {"orbital_that_takes_the_carrier": "By Löwdin's projections at x = 0.5 and one k-point, which can make like atoms differ, it has 56% on C1 (mostly p) and 14% on O1 (mostly p), and 2% on the half of the atoms that is furthest from the defect.", "columns": "atom | place at x = 0, in Å from the defect's middle | move to x = 1, in Å | moments at x = 0 and 1, in μB | Bader charges likewise", "nearest_atoms": ["C1 | -0.12 -0.10 1.48 | -0.17 0.04 -0.06 | 0.00 0.55 | -1.02 -1.25", "F1 | 0.12 0.10 -1.48 | -0.04 -0.03 -0.07 | 0.00 0.00 | -0.83 -0.83", "In1 | 1.25 -1.60 -2.26 | -0.01 0.00 0.02 | 0.00 0.00 | 1.99 1.99", "In2 | -1.31 -1.24 0.03 | -0.09 0.01 0.04 | 0.00 0.04 | 1.82 1.76", "In3 | 1.19 -0.94 3.04 | -0.03 0.10 -0.14 | 0.00 0.04 | 1.88 1.83", "In4 | -1.46 1.48 -2.22 | 0.00 0.00 0.03 | 0.00 0.00 | 2.00 2.00", "In5 | 0.79 1.61 0.39 | 0.06 -0.10 0.07 | 0.00 0.05 | 1.86 1.79", "O1 | 2.17 0.34 1.42 | 0.29 0.10 0.05 | 0.00 0.09 | -1.18 -1.30", "In6 | -1.26 1.42 2.97 | -0.06 -0.02 -0.04 | 0.00 0.09 | 1.89 1.88", "O2 | 2.29 0.01 -3.14 | 0.01 0.00 0.01 | 0.00 0.00 | -1.31 -1.31", "O3 | -2.61 0.40 -0.76 | -0.09 0.03 -0.04 | 0.00 0.01 | -1.30 -1.31", "O4 | -0.43 2.83 -0.86 | 0.03 -0.02 0.02 | 0.00 0.00 | -1.31 -1.31", "In7 | 3.69 -1.19 0.71 | 0.05 0.04 0.01 | 0.00 0.00 | 1.98 1.97", "In8 | 3.67 1.40 2.92 | 0.05 -0.02 -0.01 | 0.00 0.00 | 1.97 1.97"]}, "curves_in_HSE06": {"columns": "x | Q in u½Å | the cell's energy in eV above its own minimum, of C_O–F_O(+1) | of C_O–F_O(0). Brackets mark a point that the curve leaves out, as one charge's electrons are changing their state there or before it, and a dash one that wasn't obtained.", "points": ["-2.04 | -7.73 | 2.517 | –", "-1.51 | -5.74 | 1.413 | –", "-0.99 | -3.77 | 0.602 | –", "-0.48 | -1.81 | 0.139 | (1.846)", "0.00 | 0.00 | 0.000 | 1.068", "0.25 | 0.95 | 0.038 | 0.604", "0.50 | 1.90 | 0.154 | 0.269", "0.75 | 2.85 | 0.346 | 0.067", "1.00 | 3.80 | 0.597 | 0.000", "1.36 | 5.17 | 1.068 | 0.140", "1.75 | 6.64 | 1.780 | 0.603", "2.14 | 8.11 | (2.790) | 1.422", "2.51 | 9.54 | – | 2.628"]}, "host_crystal": {"primitive_cell_Å": ["5.0785 5.0785 5.0785", "5.0785 -5.0785 -5.0785", "-5.0785 5.0785 -5.0785"], "supercell_matrix": [[-1, 1, 0], [-1, -1, -2], [-1, -2, -1]], "nearest_image_Å": 14.4, "means_over_directions_in_r²SCAN": {"optical_permittivity": 4.31, "static_permittivity": 10.5, "mean_longitudinal_optical_phonon_meV": 70}, "masses_of_one_band_and_valley_in_HSE06": {"electron": {"density_of_states": 0.22, "harmonic_mean": 0.22}, "hole": {"density_of_states": 5.0, "harmonic_mean": 4.4}}}, "notes_on_the_results": {"notes_with_values_in_HSE06_unless_they_name_another_method": ["This C_O–F_O(+1) lies 1.18 eV above the lowest that was found at that charge, and so is metastable. The level between the two charges' lowest states is at 2.56 eV from the valence band's edge.", "At its own structure C_O–F_O(+1) has a lower electronic state than the one whose values are given: by 0.04 eV in HSE06 (net spin 0 μB), 0.20 eV in DD-r²SCAN (net spin 0 μB), 0.16 eV in HISS (net spin 0 μB) and 0.18 eV in r²SCAN (net spin 0 μB).", "At the other charge's structure C_O–F_O(+1) has a lower electronic state than the one whose values are given: by 0.57 eV in HSE06 (net spin 2 μB), 0.76 eV in DD-r²SCAN (net spin 2 μB), 0.69 eV in HISS (net spin 2 μB) and 0.54 eV in r²SCAN (net spin 2 μB).", "C_O–F_O(0) is never the lowest charge (a negative U), by at least 0.03 eV: +1 and -1 are equal at 2.52 eV from the valence band's edge."]}, "run_times": ["HSE06 relaxation and search for lower electronic states in our DFT code, 4 runs (160 atoms): 23 to 216 s each on one H100.", "HSE06 in our DFT code: both charges' relaxations, the points of both curves, and the searches for lower electronic states (160 atoms): 436 s on one H100.", "HSE06 relaxation of the perfect supercell, and band edges in the primitive cell, in our DFT code (160 atoms): 18 s on one H200.", "HSE06 electron–phonon couplings with the band edges in our DFT code (160 atoms): 265 s on one H100.", "DD-r²SCAN in our DFT code: both charges' relaxations, the points of both curves, and the searches for lower electronic states (160 atoms): 686 s on one H100.", "DD-r²SCAN relaxation of the perfect supercell, and band edges in the primitive cell, in our DFT code (160 atoms): 16 s on one H100.", "HISS in our DFT code: both charges' relaxations, the points of both curves, and the searches for lower electronic states (160 atoms): 635 s on one H100.", "HISS relaxation of the perfect supercell, and band edges in the primitive cell, in our DFT code (160 atoms): 38 s on one H200.", "r²SCAN in our DFT code: both charges' relaxations, the points of both curves, and the searches for lower electronic states (160 atoms): 2,223 s on 32 vCPUs (Intel Xeon 6975P-C).", "r²SCAN relaxation of the perfect supercell, and band edges in the primitive cell, in our DFT code (160 atoms): 84 s on 32 vCPUs (Intel Xeon)."]}